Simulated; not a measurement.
{"formula": "Rb3MoO3F3", "space_group": "R3", "property": "refractive index and optical absorption", "method": {"name": "r²SCAN by independent particles, moved to HSE06's gap, without excitons, local fields, phonons or spin–orbit coupling", "program": "dft", "known_error": "In our tests on 54 crystals with direct gaps over 1.2 eV, it missed the refractive index measured below the gap by 3% on average, while Abbe numbers were about a quarter too high, and absorption near the edge was often only half the measured."}, "notes": ["The onsets share the error of HSE06's gap. In our tests on 35 oxides of early transition metals to which it gave over 4 eV, HSE06's gap was always wider than the measured one, mostly an edge of absorption, by 1.0 eV on average.", "Coordinates of k are in the reciprocal axes of the conventional cell.", "The remaining notes are on the crystal's structure and ground state.", "In a wide-gap oxide of Ti, V, Nb, Ta, Mo or W, the gap in r²SCAN is typically 0 to 15% below the measured edge of absorption, by our tests."], "structure": {"cell": {"a": 6.48, "c": 15.653}, "sites": [["Rb", "3a", 0, 0, 0], ["Rb", "3a", 0, 0, 0.2435], ["Rb", "3a", 0, 0, 0.5038], ["Mo", "3a", 0, 0, 0.7535], ["O", "9b", 0.0599, 0.4678, 0.4685], ["F", "9b", 0.1367, 0.7275, 0.3262]], "relaxed_in": "r²SCAN", "starting_structure": "a calculated one from the Alexandria database"}, "values": {"refractive_index_at_long_wavelengths": 1.65, "electronic_permittivity": 2.74, "refractive_index_at_589_nm": 1.68, "refractive_index_at_589_nm_by_polarisation": {"across c": 1.73, "along c": 1.58}, "birefringence_at_long_wavelengths": 0.126, "birefringence_at_589_nm": 0.142, "abbe_number": 36, "onset_of_direct_absorption_at_1_per_μm_eV": 5.67, "onset_above_band_gap_eV": 0.1, "onset_of_direct_absorption_at_10_per_μm_eV": 5.74, "direct_absorption_at_589_nm_per_μm": 0, "efficiency_of_an_ideal_solar_cell_0.5_μm_thick_by_direct_absorption_percent": 0.0}, "measured": ["Measured on Rb3MoO3F3 (phase not stated): refractive index 1.583 (at 589 nm)."], "ground_state": {"method": "r²SCAN", "program": "dft", "energy_above_hull_meV_per_atom": 0, "magnetic_order": "none"}, "notes_on_the_results": {"notes": ["Every transition is moved up by 1.14 eV, which makes the least direct gap 5.57 eV, as in HSE06. That is also its band gap.", "The transition across r²SCAN's least direct gap, at the zone-boundary point k = (0, 0, 1.5), is forbidden or nearly so: its Kane energy 2|p|²/m is under 0.01 eV. The first transition at that point whose mean Kane energy is 1 eV or more lies 0.53 eV higher.", "Some polarisation reaches 1 per μm at 5.66 eV, and at 5.88 eV all of them do, a spread of 0.22 eV. By axis, it is first reached at 5.66 eV across c and 5.88 eV along c.", "Up to 13 eV, the mean ε₂, smoothed by 0.1 eV, has peaks of 6.2 at 6.0 eV, 4.1 at 7.5 eV, 4.0 at 10.2 eV and 3.9 at 10.5 eV."]}, "run_times": {"this_property": ["HSE06 single point with band energies (10 atoms, 3×3×3 k-mesh, bands at 3 k-points): 8 s on 16 vCPUs (AMD EPYC).", "r²SCAN single point with independent-particle optics (10 atoms, 98 k-points, 83 bands, k·p interpolation between the k-points): 17 s on 4 vCPUs (AMD EPYC).", "r²SCAN single point with independent-particle optics (10 atoms, 98 k-points, 1 k-point for the optics, 26 empty bands): 27 s on 4 vCPUs (Intel Xeon).", "Together these used 5.1 vCPU-minutes."]}}